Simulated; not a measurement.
{"series": "Knocking atoms off bare Cu(111), then modified (added O: 4 in the cell, or 6.1 per nm²), along the normal", "what_changes": "the kicked atoms", "about": "These values are gathered from the members' own records, and the series may have further members that aren't given here. A pair of members is compared in the methods that have both. The methods disagree on it if two put it in opposite orders, each by more than any stated margin, and it's otherwise too close to tell if one is within that margin. Signs are counted likewise. A percentage is null where the mean size is within the margin. Agreement between methods doesn't show that they're right.", "quantities": [{"quantity": "the least kick that takes it off, in eV", "methods_and_checks": ["Molecular dynamics in r²SCAN in VASP, on few k-points, with each threshold found to within 3%. Where surfaces are compared, each has one site, chosen for its few bonds to the host, and beside a foreign atom if any is. It needn't be the easiest site. A group's atoms all get the same velocity, and the threshold for a recoil of just one of them could be quite different. A sample was searched again in other functionals. Three thresholds in r²SCAN were checked against electron-beam damage. A threshold's largest part is the energy to free an atom, which was checked by 24 elements' cohesive energies, without zero-point or spin–orbit terms. In r²SCAN those are a mean of 0.36 eV (6%) off, and the differences between elements 0.51 eV (25%), of which 94% have the right sign. The three thresholds meet the marks that were set beforehand, but those differences miss theirs, of 20%, so a comparison between elemental solids is rough."], "members": [{"member": "Cu from atom 49, with 10 bonds to Cu and O", "note": "It probably has to squeeze past another atom.", "r²SCAN": 6.96}, {"member": "CuO from atom 49, with 11 bonds to Cu", "note": "After a weaker kick it comes back while moving fast sideways, and might then bounce off.", "r²SCAN": 7.61}, {"member": "O from atom 60, with 3 bonds to Cu", "r²SCAN": 4.67}]}, {"quantity": "the frozen removal energy, in eV", "methods_and_checks": ["In VASP, on few k-points. The energy to take the kicked atoms far away with every atom frozen, theirs and the slab's, as single points on the r²SCAN structure. The slab and the free atoms are each neutral, and each the lowest that a few starting spins led to. The other methods start from r²SCAN's electronic states, and only rVV10 has long-range dispersion. Nothing relaxes, so it's more than a desorption energy. It can't be measured."], "members": [{"member": "Cu from atom 49, with 10 bonds to Cu and O", "r²SCAN": 5.14, "r²SCAN+rVV10": 5.42, "PBEsol": 5.35, "RPBE": 3.75}, {"member": "CuO from atom 49, with 11 bonds to Cu", "r²SCAN": 6.01, "r²SCAN+rVV10": 6.38, "PBEsol": 6.39, "RPBE": 4.38}, {"member": "O from atom 60, with 3 bonds to Cu", "r²SCAN": 4.48, "r²SCAN+rVV10": 4.59, "PBEsol": 5.06, "RPBE": 3.98}], "agreement": {"margin": 0.1, "all methods": {"on_each_member's_sign": {"agree": 3, "disagree": 0}, "on_each_pair's_order": {"agree": 2, "disagree": 1}}, "r²SCAN+rVV10 against r²SCAN": {"on_each_member's_sign": {"agree": 3, "disagree": 0}, "on_each_pair's_order": {"agree": 3, "disagree": 0}, "mean_difference": 0.253, "mean_absolute_difference_as_percent_of_the_mean_size": 4.9, "mean_absolute_difference_in_changes_between_members_as_percent_of_their_mean_size": 17.0}, "PBEsol against r²SCAN": {"on_each_member's_sign": {"agree": 3, "disagree": 0}, "on_each_pair's_order": {"agree": 3, "disagree": 0}, "mean_difference": 0.39, "mean_absolute_difference_as_percent_of_the_mean_size": 7.5, "mean_absolute_difference_in_changes_between_members_as_percent_of_their_mean_size": 24.2}, "RPBE against r²SCAN": {"on_each_member's_sign": {"agree": 3, "disagree": 0}, "on_each_pair's_order": {"agree": 2, "disagree": 1}, "mean_difference": -1.17, "mean_absolute_difference_as_percent_of_the_mean_size": 22.5, "mean_absolute_difference_in_changes_between_members_as_percent_of_their_mean_size": 73.9}}}]}